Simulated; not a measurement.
{"property": "core-level binding energies and their shifts (XPS)", "surface": "bare α-Al₂O₃(0001)", "species": "SF4 (sulfur tetrafluoride), adsorbed whole. 2 of its F are each bonded to 1 Al of the surface; its S is bonded to 1 O of the surface.", "structure_from": "r²SCAN+rVV10 in our DFT code relaxed it, after a search with a learned potential. It's the lowest structure found in which the adsorbate stays whole, but the search also met a lower product of a reaction. In that functional it lies at -1.98 eV from the clean slab and the free adsorbate.", "series": ["Core levels after adsorption of fluorinating gases on bare α-Al₂O₃(0001), changing the gas", "Core levels after adsorption of the compounds MF4 on bare α-Al₂O₃(0001), changing the central atom M", "Core levels after adsorption of SF4 on bare oxides, changing the oxide", "Core levels after adsorption of SF4 on α-Al₂O₃(0001), changing how the surface is ended"], "slab": "The slab was cut from the bulk crystal, with 4 Al–O₃–Al layers, of which the lowest is held. Its back is bare and relaxed. Here its cell has 56 Al, 84 O, S and 4 F in all, on 1.37 nm², which makes 0.73 of the added species per nm².", "definition": "A binding energy is the energy that takes one electron out of that atom's core shell, with the other electrons relaxed and the nuclei held, as in the main line of an X-ray photoelectron spectrum (XPS). It counts from the clean face's vacuum level, with the substrate's own lines held where they are on the clean face, as spectra are aligned in practice. A measured spectrum counts from the sample's Fermi level, and so lies several eV lower, so it's the distances between the lines here, the substrate's included, that compare with one. A shift is this line less the other, so that a positive one is a higher binding energy. Its initial-state part is the change in the depth of the shell's Kohn–Sham level without a hole, and its final-state part is the rest, which is negative where the hole is better screened. Satellites, multiplets and vibrations are left out.", "method": "Plane-wave PAW DFT in VASP 6.6.1, in r²SCAN, HSE06 and PBEsol, all on that one structure, with a cutoff of 450 eV, real-space projectors, Gaussian smearing of 0.05 eV, the Γ point, and the Coulomb kernel cut off across the vacuum. The PAW files are Al_GW, O, S_GW and F. Each energy is the difference of two self-consistent total energies, with and without the hole (ΔSCF). The hole is spherical and has no spin, and the rest of the core is frozen. The runs have no spin. The electron leaves the slab. Our own classical correction turns the thin slab, with a hole in every cell, into a thick solid with one hole. It treats the hole as a charge in a layered dielectric (after Komsa and Pasquarello, Phys. Rev. Lett. 110, 095505, 2013), whose permittivity is the slab's own answer to a field in r²SCAN. With a hole the bands' fillings are held, with few or no empty bands, so VASP's warnings of too few bands and of their order are expected. The energy is minimised until a step gains under 3 meV, or for at most 16 steps (twice, if those still gain over 30), in PBEsol from the ground state's orbitals, and then in each other functional from the last one's. That aims at the state which grows out of the ground state, though where the hole pulls an empty level down, electrons can drift into it. Charges are Bader's, from critic2, and count the hole's own. They're only a rough guide to a shift, since a hole makes its atom's basin swell, and the border between two atoms of one element moves easily. So a species' gain of Bader electrons overstates what the hole draws from the slab, most of all where its atom is bonded to the surface. A bond here is a distance within about 0.4 Å of the sum of two covalent radii.", "scale": "The calculation gives only differences, so each functional is made to match one measured line of each element, which no shift depends on: S 2p3/2 at 170.2 eV in H2S gas (as given by Jolly, 1980); F 1s at 694.31 eV in HF gas (as given by Beach, 1985); O 1s at 539.9 eV in H2O gas (as given by Ozaki et al., 2016); Al 2p3/2 at 72.7 eV from the Fermi level in aluminium (as given by Preobrajenski et al., 2021), with HSE06 made to match r²SCAN on AlCl3 gas instead. ", "known_errors": "Our lab check was on OH, water and small molecules on oxides, half of them on TiO₂. r²SCAN missed 14 measured shifts between two lines of one element in one sample by 0.30 eV on average, or 11% of their mean size (HSE06 by 0.31 eV and PBEsol by 0.29 eV), and by 1.1 at most, and had the right sign in 14 of the 14 of 0.2 eV or more. It missed 4 distances between lines of unlike elements by 0.34 eV on average, or 0.16% (HSE06 by 0.26 eV and PBEsol by 0.53 eV), and by 0.5 at most. That met our own marks. It had no case like this one, with such a species on this sort of substrate, so these values' errors may be larger. The scale of Al is set in a metallic crystal, and carries over to other materials less well. On such scales r²SCAN's binding energies of gases were off from measurements by -0.1 to +0.1 eV for Sn, -1.2 to -0.3 eV for Ti, -1.1 to -0.3 eV for Cr, +0.3 to +0.4 eV for Fe and +0.2 to +0.9 eV for Co (at most 0.3%), and no other element was tested. A distance between such a line and another element's has that error too, and shifts between like compounds should be surer. On the molecules by which we chose the PAW files, r²SCAN's shifts differed on average from those of all-electron PySCF, whose whole core relaxes, by 0.29 eV for S (6%; 6 molecules; 0.05 eV in the final-state part alone), 0.03 eV for F (3%; 8 molecules; 0.01 eV in the final-state part alone), 0.03 eV for O (2%; 8 molecules; 0.05 eV in the final-state part alone) and 0.15 eV for Al (6%; 6 molecules; 0.09 eV in the final-state part alone). In tests on a few insulators and semiconductors, a line moved by 0.03 eV on average and 0.16 at most with the holes twice as far apart, at the same coverage (21 holes, in PBEsol); by 0.03 eV on average and 0.10 at most with a thicker slab (9 holes, in PBEsol); by 0.01 eV on average and 0.08 at most with a finer k-mesh (15 holes, in PBEsol); by 0.03 eV on average and 0.13 at most with a cutoff of 600 eV and exact projectors (9 holes, in r²SCAN). Between our thin slabs of one compound, the distance of the substrate's own lines from each other varies by up to about 0.4 eV (0.7 in SrTiO₃). No shift of a surface species from a free molecule was checked against measurements, and such a one also has the error of the face's vacuum level. The lines are for this coverage, and include the field of the species in the other cells. In three PBEsol tests outside metals, a quarter of the coverage moved a line by 0.14 to 0.37 eV, or 14 to 27% of the species' change to the vacuum level. A line also depends on its structure: bonds 0.02 Å shorter moved one molecule's Hf 4f by 0.22 eV.", "doubts_on_the_structure": ["It counts as whole, but has 1 S–F bond stretched by over 18%, and so has gone part of the way to a reaction."], "substrate": {"about": "Its own lines are of a hole on one atom near the clean slab's middle, which is only 3 Å under its outermost atoms, moved by their initial-state shifts to the mean of that element's atoms there.", "binding_energy_eV": {"Al 2p3/2": {"r²SCAN": 78.69, "HSE06": 78.57, "PBEsol": 78.47}, "O 1s": {"r²SCAN": 535.34, "HSE06": 535.24, "PBEsol": 535.46}}, "electronic_permittivity_in_the_slab's_middle_in_r²SCAN": 3.2, "change_of_the_vacuum_level_from_the_clean_face's_in_r²SCAN_eV": 0.04}, "lines": [{"line": "S 2p3/2", "atom": "S1", "which_is": "S in SF4, bonded to 3 F, and to O of the surface", "atoms_like_it_with_itself": 1, "bond_lengths_ang": {"F": [1.54, 1.6, 1.8], "surface O": [2.04]}, "height_over_the_clean_face's_outermost_heavy_atom_ang": 1.9, "binding_energy_eV": {"r²SCAN": null, "HSE06": null, "PBEsol": null}}, {"line": "F 1s", "atom": "F2", "which_is": "F in SF4, bonded to Al of the surface", "atoms_like_it_with_itself": 1, "bond_lengths_ang": {"surface Al": [1.78]}, "height_over_the_clean_face's_outermost_heavy_atom_ang": 2.0, "doubt": "Its energy was slow to settle, probably as electrons drifted into a level that the hole pulls down. So every functional's value may include some or all of that transfer, and a measured line may be split, or lie higher. ", "binding_energy_eV": {"r²SCAN": 690.84, "HSE06": 690.8, "PBEsol": 690.83}, "shifts": [{"from": "free SF4's F bonded to S (the one at 692.80 eV in r²SCAN, 1.66 Å from its heavy neighbour)", "eV": {"r²SCAN": -1.96, "HSE06": -1.95, "PBEsol": -1.99}, "initial-state_part_in_r²SCAN_eV": -0.3, "final-state_part_in_r²SCAN_eV": -1.66}], "in_r²SCAN": {"bader_charge_without_and_with_the_hole_e": [-0.72, -0.02], "species'_gain_of_bader_electrons_with_the_hole": 0.28, "correction_for_the_hole's_images_already_included_eV": 2.37}}, {"line": "F 1s", "atom": "F3", "which_is": "F in SF4, bonded to S, and to Al of the surface", "atoms_like_it_with_itself": 1, "bond_lengths_ang": {"S": [1.8], "surface Al": [1.89]}, "height_over_the_clean_face's_outermost_heavy_atom_ang": 2.0, "rerun": "So r²SCAN and HSE06 were run again from r²SCAN's own ground state, which stops sooner, with less of that transfer, and those are the values here. Where a transfer is real, the first value may be the better one. PBEsol's correction for the images takes the new dipole too. At first r²SCAN gave 692.58 eV.", "doubt": "Its energy was slow to settle, probably as electrons drifted into a level that the hole pulls down. So every functional's value may include some or all of that transfer, and a measured line may be split, or lie higher. ", "binding_energy_eV": {"r²SCAN": 692.73, "HSE06": 692.79, "PBEsol": 692.57}, "shifts": [{"from": "free SF4's F bonded to S (the one at 692.80 eV in r²SCAN, 1.66 Å from its heavy neighbour)", "eV": {"r²SCAN": -0.07, "HSE06": 0.04, "PBEsol": -0.24}, "initial-state_part_in_r²SCAN_eV": 1.75, "final-state_part_in_r²SCAN_eV": -1.82}], "in_r²SCAN": {"bader_charge_without_and_with_the_hole_e": [-0.67, 0.0], "species'_gain_of_bader_electrons_with_the_hole": 0.34, "correction_for_the_hole's_images_already_included_eV": 2.34}}, {"line": "F 1s", "atom": "F4", "which_is": "F in SF4, bonded to S", "atoms_like_it_with_itself": 1, "bond_lengths_ang": {"S": [1.6]}, "height_over_the_clean_face's_outermost_heavy_atom_ang": 3.5, "doubt": "Its energy was slow to settle, probably as electrons drifted into a level that the hole pulls down. So every functional's value may include some or all of that transfer, and a measured line may be split, or lie higher. ", "binding_energy_eV": {"r²SCAN": 692.62, "HSE06": 692.7, "PBEsol": 692.51}, "shifts": [{"from": "free SF4's F bonded to S (the one at 695.08 eV in r²SCAN, 1.56 Å from its heavy neighbour)", "eV": {"r²SCAN": -2.45, "HSE06": -2.4, "PBEsol": -2.45}, "initial-state_part_in_r²SCAN_eV": -0.5, "final-state_part_in_r²SCAN_eV": -1.95}], "in_r²SCAN": {"bader_charge_without_and_with_the_hole_e": [-0.63, 0.06], "species'_gain_of_bader_electrons_with_the_hole": 0.4, "correction_for_the_hole's_images_already_included_eV": 2.49}}, {"line": "F 1s", "atom": "F5", "which_is": "F in SF4, bonded to S", "atoms_like_it_with_itself": 1, "bond_lengths_ang": {"S": [1.54]}, "height_over_the_clean_face's_outermost_heavy_atom_ang": 2.1, "rerun": "So r²SCAN and HSE06 were run again from r²SCAN's own ground state, which stops sooner, with less of that transfer, and those are the values here. Where a transfer is real, the first value may be the better one. PBEsol's correction for the images takes the new dipole too. At first r²SCAN gave 693.76 eV.", "doubt": "Its energy was slow to settle, probably as electrons drifted into a level that the hole pulls down. So every functional's value may include some or all of that transfer, and a measured line may be split, or lie higher. ", "binding_energy_eV": {"r²SCAN": 693.86, "HSE06": 694.0, "PBEsol": 693.62}, "shifts": [{"from": "free SF4's F bonded to S (the one at 695.08 eV in r²SCAN, 1.56 Å from its heavy neighbour)", "eV": {"r²SCAN": -1.22, "HSE06": -1.09, "PBEsol": -1.34}, "initial-state_part_in_r²SCAN_eV": 0.46, "final-state_part_in_r²SCAN_eV": -1.68}], "in_r²SCAN": {"bader_charge_without_and_with_the_hole_e": [-0.66, 0.02], "species'_gain_of_bader_electrons_with_the_hole": 0.37, "correction_for_the_hole's_images_already_included_eV": 2.35}}, {"line": "O 1s", "atom": "O6", "which_is": "surface O bonded to 3 Al, and to S of the species", "atoms_like_it_with_itself": 1, "bond_lengths_ang": {"Al": [1.78, 1.88, 2.08], "species S": [2.04]}, "height_over_the_clean_face's_outermost_heavy_atom_ang": 0.0, "binding_energy_eV": {"r²SCAN": 536.51, "HSE06": 536.46, "PBEsol": 536.61}, "shifts": [{"from": "the substrate's own line", "eV": {"r²SCAN": 1.17, "HSE06": 1.22, "PBEsol": 1.14}, "initial-state_part_in_r²SCAN_eV": 1.45, "final-state_part_in_r²SCAN_eV": -0.28}], "in_r²SCAN": {"bader_charge_without_and_with_the_hole_e": [-1.44, -0.89], "correction_for_the_hole's_images_already_included_eV": 2.25}}, {"line": "Al 2p3/2", "atom": "Al7", "which_is": "surface Al bonded to 3 O, and to F of the species", "atoms_like_it_with_itself": 1, "bond_lengths_ang": {"O": [1.71, 1.73, 1.74], "species F": [1.78]}, "height_over_the_clean_face's_outermost_heavy_atom_ang": 0.3, "binding_energy_eV": {"r²SCAN": 78.65, "HSE06": 78.59, "PBEsol": 78.53}, "shifts": [{"from": "the substrate's own line", "eV": {"r²SCAN": -0.05, "HSE06": 0.01, "PBEsol": 0.06}, "initial-state_part_in_r²SCAN_eV": -0.53, "final-state_part_in_r²SCAN_eV": 0.48}], "in_r²SCAN": {"bader_charge_without_and_with_the_hole_e": [2.48, 2.99], "correction_for_the_hole's_images_already_included_eV": 2.2}}, {"line": "Al 2p3/2", "atom": "Al8", "which_is": "surface Al bonded to 3 O, and to F of the species", "atoms_like_it_with_itself": 1, "bond_lengths_ang": {"O": [1.68, 1.69, 1.78], "species F": [1.89]}, "height_over_the_clean_face's_outermost_heavy_atom_ang": 0.3, "binding_energy_eV": {"r²SCAN": 79.46, "HSE06": 79.42, "PBEsol": 79.29}, "shifts": [{"from": "the substrate's own line", "eV": {"r²SCAN": 0.76, "HSE06": 0.85, "PBEsol": 0.81}, "initial-state_part_in_r²SCAN_eV": 0.34, "final-state_part_in_r²SCAN_eV": 0.42}], "in_r²SCAN": {"bader_charge_without_and_with_the_hole_e": [2.48, 2.96], "correction_for_the_hole's_images_already_included_eV": 2.2}}], "agreement_of_the_functionals": {"shifts_whose_sign_they_agree_on": 5, "shifts_whose_sign_they_disagree_on": 0, "other_shifts_within_0.1_eV_of_zero_in_one_or_more": 2, "their_mean_span": "0.13 eV, or 12% of the shifts' mean size"}, "clean_face's_top_atoms'_binding_energies_in_r²SCAN_eV": ["Al bonded to 3 O, 0.0 Å deep: 79.04", "O bonded to 3 Al, 0.1 Å deep: 535.48", "Al bonded to 6 O, 1.0 Å deep: 78.19", "Al bonded to 6 O, 1.3 Å deep: 78.65"], "structure": {"about": "In Å, with z along the outward normal. The atoms with lines are numbered, and the rest of the species and the slab's nearest atoms follow.", "cell_ang": [[12.576, 0.0, 0.0], [-6.288, 10.891, 0.0], [0.0, 0.0, 21.0]], "atoms": ["S1 0.00 0.00 0.00", "F2 2.03 -0.39 0.12", "F3 -1.69 0.62 0.13", "F4 -0.07 -0.26 1.58", "F5 0.49 1.44 0.22", "O6 -0.39 0.56 -1.92", "Al7 2.53 -0.45 -1.58", "Al8 -2.05 1.13 -1.65", "O -3.27 0.05 -2.08", "O -2.25 2.76 -2.03", "O 4.07 -1.03 -2.05", "O 2.25 1.17 -2.10", "O 1.23 -1.46 -2.13", "Al 0.76 1.64 -2.95", "Al -0.15 -0.99 -3.28", "O -1.33 -1.86 -2.03", "O 0.34 3.14 -2.05", "O 0.98 0.19 -4.22", "O -0.67 2.09 -4.16", "O -1.73 -0.51 -4.18", "Al -3.76 3.18 -2.92", "O -3.49 1.74 -4.21", "Al -2.86 -1.47 -2.92", "O -4.88 2.08 -2.04", "Al 5.20 0.07 -2.91", "Al 1.64 -3.02 -2.92", "Al -4.67 0.59 -3.21", "O 3.14 -3.45 -2.04", "O 2.74 -2.09 -4.22", "O 3.83 0.55 -4.22", "O 4.82 1.59 -2.04", "Al -1.07 3.69 -3.18"]}, "run_times": ["the ground state of a slab in VASP, in PBEsol and then r²SCAN and then HSE06, with its answer to a field (145 atoms): 1,520 s on 16 vCPUs (Intel Xeon).", "a core hole of a slab in VASP, in PBEsol and then r²SCAN and then HSE06, 8 runs (145 atoms): 1,054 to 2,831 s each on 16 vCPUs (AMD EPYC, Intel Xeon).", "a core hole of a slab in VASP, in r²SCAN and then HSE06, 2 runs (145 atoms): 1,317 to 1,668 s each on 16 vCPUs (AMD EPYC, Intel Xeon)."]}